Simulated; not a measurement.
{"formula": "Ca2CuZn3Al4", "space_group": "P-4m2", "property": "electric field gradients and quadrupole couplings", "method": {"name": "r²SCAN", "program": "dft", "known_error": "In our tests on 74 crystals, 83 quadrupole couplings of various elements lay typically 10% from the measured ones, and within 25% four times in five, though small ones can be far off."}, "notes": ["The gradients are for atoms at rest. Vzz is the tensor's principal value of largest size. A coupling is the size of eQVzz/h, for the isotope's tabulated quadrupole moment Q (Stone, IAEA, INDC(NDS)-0833, 2021). A site's number counts its element's sites in the structure's order."], "caution": "Some of these results are doubtful; see the notes after them.", "structure": {"cell": {"a": 4.174, "c": 10.834}, "sites": [["Ca", "2g", 0, 0.5, 0.2434], ["Cu", "1a", 0, 0, 0], ["Zn", "1b", 0.5, 0.5, 0], ["Zn", "2g", 0, 0.5, 0.6421], ["Al", "1c", 0.5, 0.5, 0.5], ["Al", "1d", 0, 0, 0.5], ["Al", "2g", 0, 0.5, 0.8749]], "relaxed_in": "r²SCAN", "starting_structure": "a calculated one from the Alexandria database"}, "values": {"sites": {"Ca": {"Vzz_1e21_V_per_m2": 0.89, "asymmetry": 0.38, "isotope": "43Ca", "quadrupole_coupling_size_MHz": 0.882, "highest_NQR_line_MHz": 0.186}, "Cu": {"Vzz_1e21_V_per_m2": -0.77, "asymmetry": 0.0, "Vzz_axis": "along c", "isotope": "63Cu", "quadrupole_coupling_size_MHz": 4.09, "highest_NQR_line_MHz": 2.04}, "Zn1": {"Vzz_1e21_V_per_m2": -1.33, "asymmetry": 0.0, "isotope": "67Zn", "quadrupole_coupling_size_MHz": 3.93, "highest_NQR_line_MHz": 1.18}, "Zn2": {"Vzz_1e21_V_per_m2": -1.27, "asymmetry": 0.12, "isotope": "67Zn", "quadrupole_coupling_size_MHz": 3.74, "highest_NQR_line_MHz": 1.12}, "Al1": {"Vzz_1e21_V_per_m2": -0.8, "asymmetry": 0.0, "isotope": "27Al", "quadrupole_coupling_size_MHz": 2.84, "highest_NQR_line_MHz": 0.851}, "Al2": {"Vzz_1e21_V_per_m2": -0.75, "asymmetry": 0.0, "isotope": "27Al", "quadrupole_coupling_size_MHz": 2.66, "highest_NQR_line_MHz": 0.797}, "Al3": {"Vzz_1e21_V_per_m2": null}}}, "ground_state": {"method": "r²SCAN", "program": "dft", "energy_above_hull_meV_per_atom": 62, "magnetic_order": "none"}, "notes_on_the_results": {"notes": ["In 10²¹ V/m², Vzz comes out as −0.03 (asymmetry 0.95) at Al3. That isn't given as a value, since it changes much with the k-points.", "At Cu, a coarser mesh of k-points changes the gradient by 20%.", "By Löwdin's projections, Cu's d orbitals hold 9.73 electrons, and dxy + dx²−y² − (dxz + dyz)/2 − dz² is 0.00, with z along the axis of Vzz. These counts move charge from anions to cations, so they compare only between sites with like neighbours, and to about 0.03 electron. A positive imbalance makes Vzz more positive, but uneven p orbitals, which aren't counted, often outweigh it.", "At Ca, Zn1, Zn2, Al1 and Al2, a coarser mesh of k-points may change the gradient by up to a quarter, or by 0.04 × 10²¹ V/m² where it is small.", "Where the asymmetry is near 1, Vzz's sign and axis say little."]}, "run_times": {"this_property": ["r²SCAN single point with electric field gradients (10 atoms, 2,000 k-points): 18 s on 16 vCPUs (AMD EPYC).", "r²SCAN single point with electric field gradients (10 atoms, 968 k-points): 46 s on 4 vCPUs (Intel Xeon).", "r²SCAN single point (10 atoms, 486 k-points): 37 s on 4 vCPUs (Intel Xeon).", "Together these used 10 vCPU-minutes."]}}